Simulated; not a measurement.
{"formula": "Ti2RuCu", "space_group": "P4/mmm", "property": "orbital make-up of the electronic states", "method": {"name": "r²SCAN, with Löwdin's projections of the states", "program": "our DFT code", "known_error": "In our tests on 61 crystals, our DFT code and VASP agreed within 0.05 eV on a centre and 1 point on a share nine times in ten, but another choice of orbitals often changes a share by 10 to 60% of itself, and typically moves a centre by 0.1 eV, or by 0.3 for an early metal's d and 0.7 for a metal's p."}, "notes": ["Our DFT code projects the states on free atoms' orbitals, made orthogonal by Löwdin's method, and our own script averages over energy, so counts and shares are approximate.", "A shell's centre is the mean energy of the middle 80% of its filled states, over all its element's atoms, and its marks are the means around their 10% and 90% points. Its count includes its share of the bonds, so a formally empty shell has one too.", "Energies are from the Fermi level, and states are counted down to −12 eV, or −17 for Ti 3d. A shell may have gaps between its marks, so its centre is a mean and needn't be a level. Weight in a distant band can pull a mark far out, and the centre too.", "Densities of states are of both spins, and are converged to about 5%, except beside narrow peaks and in dips. Those at the Fermi level are averaged over about 0.1 eV, so beside a steep edge they take in its tail.", "The rest of the states lies in shells that aren't named, such as most elements' outer s, or in no orbital, as between the atoms. Most metals' empty p shells aren't projected on, so their neighbours' counts and shares take in part of that weight."], "values": {"filled_shells": {"Ti 3d": {"electrons_per_atom": 2.9, "centre_eV": -2.23, "lower_mark_eV": -4.5, "upper_mark_eV": -0.2}, "Ru 4d": {"electrons_per_atom": 7.4, "centre_eV": -3.09, "lower_mark_eV": -4.5, "upper_mark_eV": -1.8}, "Cu 3d": {"electrons_per_atom": 9.6, "centre_eV": -3.55, "lower_mark_eV": -4.3, "upper_mark_eV": -2.5}}, "states_at_the_fermi_level_per_eV_per_atom": 0.97, "mean_states_per_eV_per_atom_in_ranges_from_the_fermi_level": {"−1.5 to 0 eV": 0.6, "−0.3 to 0 eV": 0.81, "0 to 0.3 eV": 0.85, "0 to 1.5 eV": 1.27}, "shares_at_the_fermi_level_percent": {"Ti 3d": 72, "Cu 3d": 8, "Ru 4d": 5, "the rest": 15}, "states_at_the_fermi_level_per_eV_per_atom_of_its_element": {"Ti 3d": 1.4, "Ru 4d": 0.19, "Cu 3d": 0.31}}, "structure": {"cell": {"a": 3.076, "c": 6.056}, "sites": [["Ti", "2g", 0, 0, 0.2492], ["Ru", "1c", 0.5, 0.5, 0], ["Cu", "1d", 0.5, 0.5, 0.5]], "relaxed_in": "r²SCAN", "starting_structure": "a calculated one from the Alexandria database"}, "ground_state": {"method": "r²SCAN", "program": "our DFT code", "energy_above_hull_meV_per_atom": 64, "magnetic_order": "none"}, "notes_on_the_results": {"notes": ["Within 1.5 eV of the Fermi level the density of states, per eV and atom and averaged over about 0.1 eV, is highest (2.12) at +1.25 eV. Within 1.5 eV of the Fermi level it is lowest (0.24) at −1.25 eV."]}, "run_times": {"this_property": ["Our DFT code, r²SCAN single point with density of states (4 atoms, 864 k-points, 4,851-point k-mesh for the density of states): 27 s on 4 vCPUs (AMD EPYC)."]}}